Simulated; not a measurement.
{"formula": "CaCeN2", "space_group": "I4_1/amd", "property": "effective masses", "method": {"name": "r²SCAN without spin–orbit coupling or phonons, as the bare bands' conductivity masses, averaged over each edge's carriers at 300 K", "program": "The DFT code and BoltzTraP2 26.3.1"}, "notes": ["A carrier's mass is the harmonic mean over directions.", "The distance to the next band is the least at one k-point, among the states within 0.1 eV of the edge.", "Values are capped at 50 mₑ. A heavier mass is only rough, and the interpolation's noise can make it far too light.", "Coordinates of k are in the reciprocal axes of the conventional cell.", "The remaining notes are on the crystal's structure and ground state.", "The gap in r²SCAN is typically 20 to 30% too narrow, by our tests."], "caution": "Some of these results are doubtful; see the notes after them.", "structure": {"origin_choice": 2, "cell": {"a": 4.967, "c": 10.132}, "sites": [["Ca", "4a", 0, 0.75, 0.125], ["Ce", "4b", 0, 0.25, 0.375], ["N", "8e", 0, 0.25, 0.1453]], "relaxed_in": "r²SCAN", "starting_structure": "a calculated one from the Alexandria database"}, "values": {"electron_mass_mₑ": 16, "electron_masses_by_direction_mₑ": {"in the ab plane": 12, "along c": "over 50"}, "electron_density_of_states_mass_mₑ": 25, "effective_density_of_conduction_states_at_300_K_per_cm3": 3.2e+21, "conduction_bottom_at": "near k = (0.33, 0, 1)", "distance_to_the_next_conduction_band_eV": 0.0, "hole_mass_mₑ": 1.9, "hole_masses_by_direction_mₑ": {"in the ab plane": 4.5, "along c": 0.89}, "hole_density_of_states_mass_mₑ": 5.7, "effective_density_of_valence_states_at_300_K_per_cm3": 3.4e+20, "valence_top_at": "near k = (0.07, 0.06, 0.79)", "distance_to_the_next_valence_band_eV": 0.0}, "ground_state": {"method": "r²SCAN", "program": "dft", "energy_above_hull_meV_per_atom": 0, "magnetic_order": "none"}, "notes_on_the_results": {"notes": ["Electrons, whose edge lies at a point near k = (0.33, 0, 1): 11.8 mₑ in the ab plane and 61 along c, with a harmonic mean of 16.1. Their density-of-states mass, with all bands and valleys, is 25.2 mₑ. At the edge's own wavevector, the next band lies 0.19 eV higher. Among the states within 0.1 eV of the edge, that vertical distance falls to zero.", "HSE06 puts the conduction bottom at Γ, so the electrons' masses may differ from these.", "The conduction band may be cerium's 4f, which r²SCAN misplaces."], "on_the_method": {"known_error": "We have no test on bands as narrow as its electrons', whose masses depend strongly on the functional, and whose real carriers often hop as small polarons."}}, "run_times": {"this_property": ["r²SCAN single point with band energies, 3 runs (8 atoms, 75 k-points): from 8 s (bands at 2 k-points) to 25 s (bands at 227 k-points) on 4 vCPUs (Intel Xeon), summing to 43 s.", "r²SCAN single point with band energies, 4 runs (8 atoms, 75 k-points): from 7 s (bands at 248 k-points) to 18 s (bands at 320 k-points) on 16 vCPUs (Intel Xeon), summing to 42 s.", "BoltzTraP2, band interpolation and Boltzmann transport (8 atoms, 16 bands, 736 irreducible k-points): 35 s on 4 vCPUs (AMD EPYC).", "Together these used 16 vCPU-minutes."]}}